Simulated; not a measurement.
{"formula": "Na2CaCdAs2", "space_group": "Pmc2_1", "property": "spin–orbit splittings at the band edges", "method": {"name": "r²SCAN with spin–orbit coupling", "program": "dft", "known_error": "In our tests on 11 semiconductors with no atom heavier than tellurium, r²SCAN's split-off energies were typically 5% under the measured ones (in Carrier and Wei, arXiv:cond-mat/0403409), while its gaps are usually too narrow, and its spin splittings have had only one test against measurement (Sakano et al., arXiv:1205.3005)."}, "notes": ["The bands, and so the gap, were made self-consistent with spin–orbit coupling, with no atom moved.", "Coordinates of k are in the reciprocal axes of the conventional cell."], "values": {"r²SCAN_gap_without_the_coupling_eV": 0.7, "r²SCAN_gap_with_the_coupling_eV": 0.65, "valence_top_at": "near k = (0.01, 0, 0)", "conduction_bottom_at": "Γ", "valence_spin_splitting_meV": 26, "valence_spin_splitting_coefficient_α_eV_Å": 0.87, "conduction_spin_splitting_meV": 0, "conduction_spin_splitting_coefficient_α_eV_Å": 0.08}, "structure": {"cell": {"a": 4.407, "b": 8.653, "c": 7.404}, "sites": [["Na", "2a", 0, 0.1693, 0], ["Na", "2b", 0.5, 0.0835, 0.3231], ["Ca", "2a", 0, 0.4373, 0.3748], ["Cd", "2b", 0.5, 0.3094, 0.7121], ["As", "2a", 0, 0.1559, 0.6027], ["As", "2b", 0.5, 0.3839, 0.0859]], "relaxed_in": "r²SCAN", "starting_structure": "a calculated one, made by putting other elements into a structure from the Materials Project or the Crystallography Open Database and relaxing it with the learned potential PET-OMat"}, "ground_state": {"method": "r²SCAN", "program": "dft", "energy_above_hull_meV_per_atom": 0, "magnetic_order": "none"}, "notes_on_the_results": {"notes": ["Without the coupling, neither edge is a threefold level that lies clear of the other bands, so no split-off energy is given.", "Spins at the valence edge: the band's two branches lie 26 meV apart. The edge lies 0.015 Å⁻¹ from Γ, where time reversal makes them meet, and 5.6 meV higher than the band there. Near Γ they part by 2αk, with a linear coefficient α of 0.87 eV Å along [1 0 0] and next to nothing across it. The spins keep mostly to one axis, along [0 1 0]. Their component along it makes up 100% of their squared length, with each direction of k weighted by its splitting squared. Rashba's pattern makes up 51% of the spins' squared length, with the same weights.", "Spins at the conduction edge: the band's two branches lie within 1 meV of each other. Near Γ they part by 2αk, with a linear coefficient α of 0.08 eV Å along [1 0 0], 0.06 along [0 1 0], and next to nothing at right angles to both. The spins circle round the point at right angles to k, in Rashba's pattern. Their component along any one axis makes up at most 63% of their squared length, with each direction of k weighted by its splitting squared. Rashba's pattern makes up 98% of the spins' squared length, with the same weights.", "The remaining notes are on the crystal's structure and ground state.", "At its size, the gap in r²SCAN is typically 20 to 40% too narrow, by our tests, and can be under half the real one."]}, "run_times": {"this_property": ["r²SCAN+SOC single point with band energies (12 atoms, 48 k-points, with a search for the band edges over many further k-points): 85 s on 16 vCPUs (Intel Xeon)."]}}